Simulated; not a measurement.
{"formula": "TbB3O6", "space_group": "C2/c", "property": "elastic stiffness", "method": {"name": "r²SCAN, from the stresses under strains of about 1% with the atoms relaxed, at 0 K", "program": "our DFT code", "known_error": "In our tests of r²SCAN on semiconductors and insulators without moments, the bulk modulus was typically 6% from the measured one (167 crystals), and the shear modulus 4%, mostly too high (57)."}, "notes": ["The constants are the independent ones, in Voigt's notation, with x along a and y in the plane of a and b.", "With 4f held in the core, any softening from those electrons' order or their response to a strain is left out. In our tests on 19 such crystals of trivalent lanthanides, eight of them elements, the bulk modulus was typically 4% from the measured one.", "The remaining notes are on the crystal's structure and ground state.", "A real form can lie above another if it is made at high pressure or temperature. DFT can also misrank two forms, as r²SCAN puts rutile above anatase, and hcp Co above bcc.", "Tb is calculated as trivalent, with its 4f electrons held in the core, so their moment and levels are left out. Its PAW file is pslibrary's, regenerated with an added f projector that was set by agreement with VASP.", "Tb's filled 4f level can really lie above the anions' bands, and narrow the gap greatly.", "The gap in r²SCAN is usually too narrow, unless a real 4f level lies inside it."], "caution": "Some of these results are doubtful; see the notes after them.", "values": {"bulk_modulus_GPa": null, "shear_modulus_GPa": null, "young_modulus_GPa": null, "poisson_ratio": null, "elastically_stable": null, "elastic_constants_GPa": {"C11": 213, "C12": 60.4, "C13": 119, "C22": 214, "C23": 139, "C33": 245, "C44": 102, "C55": 99.9, "C66": 37.7, "C15": 39.6, "C25": 29.3, "C35": 43.3, "C46": 61.4}, "density_g_per_cm3": 4.97}, "structure": {"cell": {"a": 9.613, "b": 7.992, "c": 6.178, "beta": 126.03}, "sites": [["Tb", "4e", 0, 0.2019, 0.25], ["B", "4e", 0, 0.7799, 0.25], ["B", "8f", 0.225, 0.4367, 0.0898], ["O", "8f", 0.1011, 0.3135, 0.997], ["O", "8f", 0.1045, 0.1094, 0.7055], ["O", "8f", 0.2005, 0.4061, 0.5061]], "relaxed_in": "r²SCAN", "starting_structure": "a measured one from the Crystallography Open Database"}, "ground_state": {"method": "r²SCAN", "program": "our DFT code", "energy_above_hull_meV_per_atom": 25, "magnetic_order_without_4f_moments": "none"}, "notes_on_the_results": {"notes": ["Hill's mean would give a bulk modulus of 135 GPa and a shear modulus of 36.8 GPa. Those may be far off, and don't count as results, since a strain in the proportions ε₄ = −0.6, ε₆ = 1 costs too little to tell whether the crystal is mechanically stable.", "The remaining notes are on the crystal's structure and ground state.", "The crystal lies 25 meV per atom above another structure of this formula, one from the Materials Project in space group Pnma."]}, "run_times": {"this_property": ["Our DFT code, r²SCAN relaxation in a fixed cell for the elastic constants, 8 runs (20 atoms, 100 k-points): from 18 s (5 steps) to 3.4 min (6 steps) on 4 vCPUs, summing to 7.4 min.", "Our DFT code, r²SCAN relaxation in a fixed cell for the elastic constants (20 atoms, 100 k-points, 6 steps): 13 s on 16 vCPUs (AMD EPYC).", "Together these used 33 vCPU-minutes."]}}